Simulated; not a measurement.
{"formula": "K4Au3I", "space_group": "R-3m", "property": "spin–orbit splittings at the band edges", "method": {"name": "r²SCAN with spin–orbit coupling", "program": "dft", "known_error": "In our tests on 11 semiconductors with no atom heavier than tellurium, r²SCAN's split-off energies were typically 5% under the measured ones (in Carrier and Wei, arXiv:cond-mat/0403409), while its gaps are usually too narrow, and its spin splittings have had only one test against measurement (Sakano et al., arXiv:1205.3005)."}, "notes": ["The bands, and so the gap, were made self-consistent with spin–orbit coupling, with no atom moved.", "The crystal has an inversion, which with time reversal keeps every level twofold, so no band's spins are split.", "Coordinates of k are in the reciprocal axes of the conventional cell.", "The remaining notes are on the crystal's structure and ground state.", "In an intermetallic compound, boride, carbide or silicide of a transition metal, the gap in r²SCAN can be too wide as well as too narrow."], "values": {"r²SCAN_gap_without_the_coupling_eV": 1.29, "r²SCAN_gap_with_the_coupling_eV": 1.24, "valence_top_at": "zone-boundary point k = (0, 0, 1.5)", "conduction_bottom_at": "zone-boundary point k = (0.5, 0, 0.5)", "valence_spin_splitting_meV": 0, "valence_spin_splitting_coefficient_α_eV_Å": 0, "conduction_spin_splitting_meV": 0, "conduction_spin_splitting_coefficient_α_eV_Å": 0}, "structure": {"cell": {"a": 5.634, "c": 28.769}, "sites": [["K", "6c", 0, 0, 0.1188], ["K", "6c", 0, 0, 0.3729], ["Au", "3a", 0, 0, 0], ["Au", "6c", 0, 0, 0.2577], ["I", "3b", 0, 0, 0.5]], "relaxed_in": "r²SCAN", "starting_structure": "a calculated one from the Alexandria database"}, "ground_state": {"method": "r²SCAN", "program": "dft", "energy_above_hull_meV_per_atom": 52, "magnetic_order": "none"}, "notes_on_the_results": {"notes": ["Without the coupling, neither edge is a threefold level that lies clear of the other bands, so no split-off energy is given."]}, "run_times": {"this_property": ["r²SCAN+SOC single point with band energies (8 atoms, 32 k-points, with a search for the band edges over many further k-points): 8 s on 16 vCPUs (Intel Xeon)."]}}